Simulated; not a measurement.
{"molecule": "Ru(OMe)2", "what": "The cross section and rate for the ionisation of dimethoxoruthenium by electrons, with its polarisability, in the gas", "formula": "C2H6O2Ru", "ligands": {"OMe": "methoxo"}, "about": "Each species is calculated as one molecule in vacuum, in its lowest form found. Molecules are chosen to fill series, and some have never been made.", "series": ["The ions of M(OMe)2, in the gas", "The ions of RuX2, in the gas", "The ions of Ru(OMe)ₙ, in the gas"], "method": {"structure": "The lowest form found of the neutral, a quintet, from starts that the learned potential OrbMol-v2 proposed. It was relaxed in ωB97X-D3(BJ), in PySCF.", "cross_section": "The binary-encounter-Bethe (BEB) model of Kim and Rudd (Phys. Rev. A 50, 3954), a formula with no fitted constant, on the binding and kinetic energies of Hartree–Fock orbitals from PySCF 2.15.1. Those are in def2-TZVP. The level with the largest share (74%) of the orbital that ωB97X-D3(BJ)'s ion lacks is moved to ωB97M-V's vertical ionisation energy, as is any that lies above that, and the others keep Hartree–Fock's energies, which are often too deep. The rates depend strongly on those levels, so they're rougher than the peak. It's the total over all the ions that a collision gives, but leaves out excitation followed by autoionisation. Orbitals of like energies are listed together. Atoms beyond Ne have that basis uncontracted, and SBKJC core potentials, after Huo and Kim (Chem. Phys. Lett. 319, 576). Ionisation from those cores is left out.", "on_G₀W₀'s_levels": "The same sum, on ωB97X-D3(BJ)'s orbitals in that basis, with their binding energies from PySCF's G₀W₀ (density-fitted, by analytic continuation), and with no level moved. Each estimates a band of the photoelectron spectrum, without spin–orbit coupling, though beyond about 20 eV a real band often breaks up into satellites. Levels that DFT puts deeper than 40 eV only keep DFT's energies, and are marked so. A level's make-up is Löwdin's, in the free atoms' orbitals. Each spin has levels of its own, which only roughly stand for the ion's multiplets.", "dipole_and_polarisability": "ωB97M-V without its VV10 term, in PySCF, with all electrons in x2c-TZVPPall and diffuse functions. The polarisability is the electronic part alone, from the dipole in small static fields."}, "checks_against_measurements": ["On 1 measured peak cross section of a transition metal's compound, BEB on Hartree–Fock's levels is off by 0.30 Å² (2.0%), but that is too few to judge. BEB on G₀W₀'s levels is off by 9.7%.", "The rates, and the cross sections away from the peak, aren't checked.", "On 23 measured first photoelectron bands of transition metals' compounds (mostly closed shells), G₀W₀ is off by a mean of 0.25 eV (2.6%) and at most 0.7 eV, which passes the limit of 5% that was set beforehand. Their deeper levels aren't checked.", "On 16 measured polarisabilities (of hydrides, halides, three metallocenes and OsO4), ωB97M-V is off by a mean of 0.31 Å³ (3.6%), which passes the limit of 6% that was set beforehand, as do its trends. It had no case like this one, so this counts as unchecked."], "doubts": ["Some of these results are doubtful; see the notes after them."], "vertical_ionisation_energy_eV": {"ωB97M-V": 8.39, "PBE0-D3(BJ)": 8.18, "r²SCAN-D4": 7.83, "B2GP-PLYP-D3(BJ)": 8.17, "CCSD(T)": 8.35}, "Hartree–Fock_orbitals_[binding_eV,kinetic_eV,electrons]": [[9.9, 54.7, 1, "moved to the ionisation energy"], [10.6, 64.9, 2], [10.8, 52.6, 1], [11.2, 53.5, 2], [11.3, 65.3, 1], [11.7, 51.4, 2], [12.9, 53.5, 1], [13.9, 70.4, 1], [14.3, 58.0, 1], [14.9, 71.5, 1], [15.0, 48.3, 1], [15.4, 53.3, 1], [15.8, 37.9, 1], [16.0, 45.9, 1], [16.2, 32.3, 3], [16.3, 36.0, 2], [17.2, 47.5, 2], [17.3, 50.6, 1], [18.1, 52.0, 1], [24.2, 43.0, 3], [24.5, 42.7, 1], [34.8, 70.5, 3], [35.5, 70.3, 1], [57.4, 60.5, 3], [64.8, 59.9, 2], [66.2, 60.6, 1], [85.6, 37.5, 1], [92.1, 37.2, 1], [306.3, 436.0, 4], [558.0, 794.4, 4]], "BEB_cross_section_Å²": {"10 eV": 0.113, "12 eV": 0.495, "15 eV": 1.63, "20 eV": 4.28, "30 eV": 8.49, "50 eV": 12.3, "70 eV": 13.4, "100 eV": 13.4, "200 eV": 11.2, "500 eV": 6.86, "1000 eV": 4.23}, "its_peak": {"eV": 85, "Å²": 13.5}, "BEB_rate_coefficient_for_Maxwellian_electrons_m³_per_s": {"kT = 2 eV": {"value": 3e-16, "with_the_methods'_highest_and_lowest_ionisation_energies": [3e-16, 3.6e-16]}, "kT = 3 eV": {"value": 2.4e-15, "with_the_methods'_highest_and_lowest_ionisation_energies": [2.4e-15, 2.6e-15]}, "kT = 5 eV": {"value": 1.6e-14, "with_the_methods'_highest_and_lowest_ionisation_energies": [1.6e-14, 1.6e-14]}, "kT = 10 eV": {"value": 8.5e-14, "with_the_methods'_highest_and_lowest_ionisation_energies": [8.5e-14, 8.7e-14]}}, "on_G₀W₀'s_levels": {"G₀W₀_levels_[binding_eV,kinetic_eV,electrons,make-up]": [[8.4, 58.7, 1, "37% O 2p, 35% Ru 4d"], [8.7, 67.0, 1, "100% Ru 4d"], [8.8, 65.1, 1, "41% O 2p, 37% Ru 4d"], [8.9, 73.5, 1, "55% O 2p, 33% Ru 4d"], [9.6, 55.4, 1, "79% O 2p"], [10.2, 54.4, 2, "63% O 2p"], [10.5, 55.9, 1, "73% O 2p"], [10.6, 68.5, 1, "99% Ru 4d"], [10.8, 51.8, 1, "53% O 2p, 20% Ru 4d"], [11.3, 56.3, 1, "51% O 2p"], [11.4, 69.7, 1, "99% Ru 4d"], [12.0, 57.7, 1, "50% Ru 4d, 22% O 2p"], [12.5, 53.1, 1, "53% Ru 4d"], [14.3, 55.6, 1, "62% O 2p"], [14.8, 53.5, 1, "54% O 2p, 22% C 2p"], [15.1, 34.2, 4, "48% C 2p, 24% H 1s"], [15.2, 32.4, 2, "50% C 2p, 26% H 1s"], [15.4, 37.5, 2, "39% C 2p, 29% O 2p"], [15.7, 48.3, 1, "46% O 2p, 27% C 2p"], [16.2, 51.0, 1, "43% O 2p, 23% C 2p"], [21.8, 45.2, 4, "36% C 2s, 32% H 1s"], [29.6, 70.3, 2, "65% O 2s"], [30.2, 71.5, 2, "66% O 2s"], [52.2, 60.6, 3, "99% Ru 4p", "DFT's"], [55.3, 60.5, 3, "99% Ru 4p", "DFT's"], [75.9, 37.5, 1, "99% Ru 4s", "DFT's"], [78.7, 37.6, 1, "99% Ru 4s", "DFT's"], [280.5, 435.6, 4, "99% C 1s", "DFT's"], [522.3, 793.9, 4, "100% O 1s", "DFT's"]], "BEB_cross_section_Å²": {"10 eV": 0.318, "12 eV": 1.25, "15 eV": 2.98, "20 eV": 6.47, "30 eV": 11.3, "50 eV": 15.3, "70 eV": 16.4, "100 eV": 16.2, "200 eV": 13.3, "500 eV": 8.0, "1000 eV": 4.91}, "its_peak": {"eV": 80, "Å²": 16.4}, "BEB_rate_coefficient_for_Maxwellian_electrons_m³_per_s": {"kT = 2 eV": 6.2e-16, "kT = 3 eV": 4.3e-15, "kT = 5 eV": 2.5e-14, "kT = 10 eV": 1.2e-13}, "agreement": "Its first level, at 8.37 eV, is 1% below ωB97M-V's vertical ionisation energy without its spin–orbit shift. Its peak is 21% above that on Hartree–Fock's levels, and its rate at kT = 3 eV is 80% above theirs."}, "in_ωB97M-V": {"dipole_moment_D": 1.43, "mean_polarisability_Å³": 11.6}, "atoms_in_ωB97X-D3(BJ)_Å": "Ru 0.000 0.000 0.000; C -2.050 1.064 2.016; O -0.871 1.108 1.265; H -2.019 1.834 2.795; H -2.185 0.091 2.507; H -2.928 1.255 1.386; C 0.578 -1.769 -2.436; O 0.903 -1.094 -1.254; H 1.495 -2.131 -2.916; H -0.063 -2.637 -2.233; H 0.057 -1.116 -3.148", "notes_on_the_results": {"doubts": ["In the reference determinant of CCSD(T), Ru(OMe)2⁺ at the neutral's structure is a mixture of spins (⟨S²⟩ is 4.24, against 3.75 for a pure quartet), which makes CCSD(T) less sure."]}, "run_times": ["ωB97X-D3(BJ) relaxations of a neutral species, with its vibrations, and its single points in four functionals and with spin–orbit coupling, and its ions at that structure, its Hartree–Fock orbitals and its dipole in small fields, in PySCF (11 atoms): 1,386 s on 8 vCPUs (AMD EPYC).", "ωB97X-D3(BJ) single points of a neutral and its cation, with the neutral's Hartree–Fock orbitals and G0W0 levels, in PySCF (11 atoms): 90 s on 4 vCPUs (Intel Xeon)."]}